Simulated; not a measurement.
{"formula": "K6AuCl5", "space_group": "C2/m", "property": "electric field gradients and quadrupole couplings", "method": {"name": "r²SCAN+rVV10", "program": "dft", "known_error": "These runs use's own PAW data, which differ from the ground state's."}, "notes": ["The gradients are for atoms at rest. Vzz is the tensor's principal value of largest size. A coupling is the size of eQVzz/h, for the isotope's tabulated quadrupole moment Q (Stone, IAEA, INDC(NDS)-0833, 2021). A site's number counts its element's sites in the structure's order.", "Spin–orbit coupling is left out, which can move the gradients at and beside Au. In our tests it moved some heavy elements' by next to nothing, and Bi's in Bi₂Se₃ by over half.", "The remaining notes are on the crystal's structure and ground state.", "In our tests on compounds of Rh, Ir, Pd, Pt or Au with oxygen or a halogen, the gap in r²SCAN+rVV10 was typically 30 to 50% narrower than HSE06's, which may itself be too wide.", "With spin–orbit coupling a gap in r²SCAN+rVV10 is usually too narrow, so it needn't be nearer the real one than the gap without."], "caution": "Some of these results are doubtful; see the notes after them.", "values": {"sites": {"K1": {"Vzz_1e21_V_per_m2": -0.086, "asymmetry": 0.91, "isotope": "39K", "quadrupole_coupling_size_MHz": 0.125, "highest_NQR_line_MHz": 0.071}, "K2": {"Vzz_1e21_V_per_m2": -0.081, "asymmetry": 0.22, "isotope": "39K", "quadrupole_coupling_size_MHz": 0.118, "highest_NQR_line_MHz": 0.059}, "Au": {"Vzz_1e21_V_per_m2": -0.26, "asymmetry": 0.25, "Vzz_axis": "along c", "isotope": "197Au", "quadrupole_coupling_size_MHz": 3.45, "highest_NQR_line_MHz": 1.74}, "Cl1": {"Vzz_1e21_V_per_m2": 0.51, "asymmetry": 0.69, "isotope": "35Cl", "quadrupole_coupling_size_MHz": 0.999, "highest_NQR_line_MHz": 0.538}, "Cl2": {"Vzz_1e21_V_per_m2": 0.25, "asymmetry": 0.07, "isotope": "35Cl", "quadrupole_coupling_size_MHz": 0.492, "highest_NQR_line_MHz": 0.246}, "Cl3": {"Vzz_1e21_V_per_m2": 0.31, "asymmetry": 0.06, "isotope": "35Cl", "quadrupole_coupling_size_MHz": 0.604, "highest_NQR_line_MHz": 0.302}}}, "structure": {"cell": {"a": 7.711, "b": 13.349, "c": 7.708, "beta": 109.51}, "sites": [["K", "4i", 0.2579, 0, 0.7447], ["K", "8j", 0.2434, 0.3284, 0.7453], ["Au", "2a", 0, 0, 0], ["Cl", "2d", 0, 0.5, 0.5], ["Cl", "4g", 0, 0.3331, 0], ["Cl", "4h", 0, 0.1643, 0.5]], "relaxed_in": "r²SCAN+rVV10", "starting_structure": "a calculated one from the Alexandria database"}, "ground_state": {"method": "r²SCAN+rVV10", "program": "dft", "energy_above_hull_meV_per_atom": 30, "magnetic_order": "none"}, "notes_on_the_results": {"notes": ["By Löwdin's projections in the DFT code, Au's d orbitals hold 9.96 electrons, and dxy + dx²−y² − (dxz + dyz)/2 − dz² is 0.00, with z along the axis of Vzz. These counts move charge from anions to cations, so they compare only between sites with like neighbours, and to about 0.03 electron. A positive imbalance makes Vzz more positive, but uneven p orbitals, which aren't counted, often outweigh it.", "The gradient at Au is less sure than the known error says. Those of linear gold(I) were 11 to 38% too small, and those of square-planar gold(III) up to 1.9 mm/s off, most of all where the measured one is near zero.", "Where the asymmetry is near 1, Vzz's sign and axis say little."]}, "run_times": {"this_property": ["r²SCAN+rVV10 single point with electric field gradients (12 atoms, 96 k-points): 38 s on 4 vCPUs (Intel Xeon).", "r²SCAN+rVV10 single point (12 atoms, 96 k-points): 20 s on 16 vCPUs (Intel Xeon).", "Together these used 7.9 vCPU-minutes."]}}